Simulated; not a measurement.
{"formula": "LaCoZn", "space_group": "P-62m", "property": "electric field gradients and quadrupole couplings", "method": {"name": "r²SCAN", "program": "dft", "known_error": "In our tests on 74 crystals, none a known magnet or with a U, 83 quadrupole couplings lay typically 10% from the measured ones, but small ones can be far off, and in four salts with nearly degenerate d orbitals Fe's Mössbauer splittings were mostly 1.6 to 3 times too large."}, "notes": ["The gradients are those of the magnetic state, whose order, uneven filling of the orbitals or slight distortion can give a site a gradient or an asymmetry that the structure's symmetry forbids.", "The remaining notes are on the crystal's structure and ground state.", "r²SCAN puts the magnetic metals Cr, Fe and Co too low in energy beside many of their compounds, so one that has been made can seem unstable, most of all where that element is among its competing phases.", "r²SCAN can give a metal moments that are too large, or that the real one lacks, and can choose the wrong order."], "caution": "Some of these results are doubtful; see the notes after them.", "structure": {"cell": {"a": 7.348, "c": 3.882}, "sites": [["La", "3f", 0.4206, 0, 0], ["Co", "1a", 0, 0, 0], ["Co", "2d", "1/3", "2/3", 0.5], ["Zn", "3g", 0.7731, 0, 0.5]], "relaxed_in": "r²SCAN", "starting_structure": "a calculated one from the Alexandria database"}, "values": {"sites": null}, "ground_state": {"method": "r²SCAN", "program": "dft", "energy_above_hull_meV_per_atom": 166, "magnetic_order": "antiferromagnetic"}, "notes_on_the_results": {"notes": ["The gradients are for atoms at rest. Vzz is the tensor's principal value of largest size, in 10²¹ V/m², and η its asymmetry. C_Q is the size of eQVzz/h, for ⁵⁹Co, which has spin 7/2 and Q = +420 mb (Stone, IAEA, INDC(NDS)-0833, 2021). A site's number counts its element's sites in the structure's order. None is given as a value, since a gradient at Co didn't settle.", "The gradient at Co1 didn't settle, since its Vzz of about +1.11 changes by 3.02 on a coarser mesh of k-points.", "The gradient at Co2 didn't settle, since its Vzz of about +2.15 changes by 0.65 on a coarser mesh of k-points.", "Vzz at other sites: La −4.14 to +6.75, Zn −1.23 to +2.51. Vzz at Zn is unsure, since it changes much with the k-points.", "At another element's site that isn't called unsure, a coarser mesh of k-points may change the gradient by up to a quarter, or by 0.04 × 10²¹ V/m² where it is small.", "The remaining notes are on the crystal's structure and ground state.", "Another structure of this formula, one from OQMD in space group C2/m, lies 93 meV per atom below the crystal.", "In its magnetic order, a distortion strains the crystal by up to 1.9% and shifts atoms by up to 0.05 Å, which is averaged out in the structure that is given."]}, "run_times": {"this_property": ["r²SCAN single point with electric field gradients, 2 runs (18 atoms, spin-polarised): 3.7 min (520 k-points) and 11 min (240 k-points) on 16 vCPUs (Intel Xeon)."]}}